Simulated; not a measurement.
{"formula": "MgFePd4Ga2", "space_group": "P4/mmm", "property": "altermagnetism and spin splitting", "method": {"name": "r²SCAN", "program": "dft", "known_error": "Its classing of a given order agreed with a second analysis for all 137 antiferromagnets in our tests, so it is as sure as the calculated order and structure."}, "notes": ["The remaining notes are on the crystal's structure and ground state.", "r²SCAN puts the magnetic metals Cr, Fe and Co too low in energy beside many of their compounds, so one that has been made can seem unstable, most of all where that element is among its competing phases.", "r²SCAN can give a metal moments that are too large, or that the real one lacks, and can choose the wrong order."], "structure": {"cell": {"a": 4.378, "c": 6.06}, "sites": [["Mg", "1a", 0, 0, 0], ["Fe", "1d", 0.5, 0.5, 0.5], ["Pd", "4i", 0, 0.5, 0.259], ["Ga", "1b", 0, 0, 0.5], ["Ga", "1c", 0.5, 0.5, 0]], "relaxed_in": "r²SCAN", "starting_structure": "a calculated one from the Open Quantum Materials Database"}, "values": {"is_altermagnet": false, "largest_spin_moment_within_a_sphere_μB": 3.29}, "ground_state": {"method": "r²SCAN", "program": "dft", "energy_above_hull_meV_per_atom": 56, "magnetic_order": "antiferromagnetic"}, "notes_on_the_results": {"notes": ["In the calculated order, spins are parallel out to 4.38 Å, and opposed in all of the Fe–Fe pairs at 6.06 Å and in none at 6.19 Å. The real crystal's pattern can be another.", "It isn't an altermagnet, since a translation takes one spin's atoms to the other's, which makes the two spins' bands the same at every k-point. None of the orders that were searched is one."]}}